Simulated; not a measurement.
{"formula": "Ti3W", "space_group": "P2_1/m", "property": "surface energy and work function", "of": {"face": "(0 0 1)", "termination": "Ti, with Ti at 0.18 Å and TiW at 1.66 Å beneath it as cut"}, "method": {"name": "r²SCAN on a slab", "program": "dft", "known_error": "In our r²SCAN tests, work functions were 0.2 eV too low on average and up to 0.7 (37 faces of 16 crystals), and five elements' mean surface energies within 21% of measurement; compounds' are untested."}, "notes": ["The surface stress is rough: in our test on one face of a metal, it went from 0.8 to 1.9 N/m with the mesh and the thickness.", "The cut breaks 47.5 Ti–Ti (2.75 to 3.17 Å) and 9.5 Ti–W (3.44 Å) bonds per nm², for the two new faces together.", "The slab is bare and stoichiometric. A learned potential (PET-OMat) chose its cut and starting positions, from which r²SCAN relaxed it. A reconstruction may have been missed, and no other thickness was tried.", "The values leave out spin–orbit coupling."], "structure": {"cell": {"a": 6.652, "b": 3.165, "c": 7.103, "beta": 115.94}, "sites": [["Ti", "2e", 0.0213, 0.25, 0.3516], ["Ti", "2e", 0.5862, 0.25, 0.3794], ["Ti", "2e", 0.7994, 0.25, 0.8746], ["W", "2e", 0.3278, 0.25, 0.8862]], "relaxed_in": "r²SCAN", "starting_structure": "a calculated one from the Alexandria database", "slab": {"atoms": 16, "thickness_A": 12.8, "surface_cell": {"a": 3.17, "b": 6.65, "gamma": 90.0}}}, "values": {"surface_energy_J_per_m2": 1.7, "work_function_eV": 3.24, "tensile_surface_stress_averaged_over_directions_N_per_m": 2.6, "outer_atoms_move_out_from_slab_middle_A": {"Ti": -0.15}}, "ground_state": {"method": "r²SCAN", "program": "dft", "energy_above_hull_meV_per_atom": 69, "magnetic_order": "none"}, "run_times": {"this_property": ["The learned potential PET-OMat, first guess at the structure, which DFT may not use (8 atoms): 8 s on 4 vCPUs (Intel Xeon).", "The learned potential PET-OMat, screening and relaxations of candidate slabs, 3 runs (at most 112 atoms): from 29 s (1 face) to 3.5 min (17 faces) on 16 vCPUs (Intel Xeon), summing to 4.5 min.", "r²SCAN relaxation in a fixed cell (16 atoms, 72 k-points, cell with vacuum, 5 steps): 44 s on 4 vCPUs (AMD EPYC 9R45).", "r²SCAN relaxation in a fixed cell, 3 runs (40 atoms, 24 k-points, cell with vacuum): from 63 s (5 steps) to 2.2 min (6 steps) on 16 vCPUs (AMD EPYC), summing to 4.4 min.", "r²SCAN single point, 4 runs: from 18 s (16 atoms, 162 k-points, cell with vacuum) to 80 s (40 atoms, 54 k-points, cell with vacuum) on 16 vCPUs (AMD EPYC), summing to 3.4 min.", "r²SCAN single point, 3 runs: from 51 s (8 atoms, 1,566 k-points) to 3.4 min (40 atoms, 54 k-points, cell with vacuum) on 4 vCPUs (Intel Xeon 6975P-C), summing to 5.5 min.", "Together these used 3.7 vCPU-hours.", "These runs were for 4 cuts of its faces together."]}}